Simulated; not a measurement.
{"material": "amorphous SiO₂/largely crystalline HfO₂ with an oxide layer of 75% Sr and 25% B", "family": "dipole layers between amorphous silica and largely crystalline hafnia", "design": {"dopant": "B", "codopant": "Sr", "share": 75}, "added_cations_1e14_per_cm2": {"B": 1.81, "Sr": 5.44}, "method": "Learned potentials made this structure. NEP89 quenched the two films, and PET-MAD relaxed them, and then, with every mass set to 25 u, melted the middle of the stack at 5000 K, held it at 3200 K for 4.5 ps, cooled it to 1400 K in 9 ps and then to 100 K, and relaxed it. r²SCAN at 500 eV (PAW, Γ point, dipole correction) then relaxed it for up to 12 steps, towards 0.12 eV/Å. Atoms tagged 0 stayed where the potentials put them, and those tagged 2 moved as one body. The undoped stacks' and crystalline oxides' values were calculated beforehand in the DFT code, with the same PAW files. A threshold shift is the vacuum step of a blank, which is the same stack with a layer of HfO₂, less this stack's.", "check_against_measurements": "This method missed its check: for six elements, differences between mean shifts were 0.32 V off, where 0.25 was allowed and predicting no change gives 0.44. That supports a large change's direction, and not its size. The other quantities are unchecked. No measured shift was compared for B. Measured with Sr alone, in other stacks: the most negative of five caps of unknown dose (Kirsch et al., Applied Physics Letters, 2008), whose shifts were 0.25 to 0.6 V in size (Sivasubramani et al., VLSI Symposium 2007).", "limits": "There is no silicon channel, gate metal or fixed charge, and the layer was put at the interface by hand. The potentials have no explicit long-range electrostatics. PET-MAD's energies favour large dipoles more than r²SCAN's do, so it probably exaggerates differences between layers. The slab's free faces can set its gap. The melt's height is fixed by an assumed volume for each oxide, which the added thickness mostly repeats.", "note": "This is one small glass. Its step scatters from glass to glass by 0.6 to 1.2 V, depending on the layer, so only the mean of many is a prediction. A state's shares are as the DFT code divides it among the atoms, and another division would give other shares.", "zero_of_the_shifts": "The blank only adds HfO₂ to HfO₂, which should shift nothing, yet its vacuum step lies 0.26 ± 0.05 V from that of the stack with no layer, for an unknown cause. So the zero of these shifts is unsure by about that much, and those from the blank were mostly more negative than the measured ones.", "threshold_shift_of_all_cells_V": {"mean": -0.932, "standard_error": 0.089, "cells": 127, "mean_from_the_stack_with_no_layer": -0.661}, "r2SCAN": {"vacuum_step_hafnia_less_silica_eV": -1.639, "slab_gap_eV": 4.214, "highest_filled_state_shares": {"O": 0.95, "Si": 0.04, "Hf": 0.0, "Sr": 0.0, "B": 0.0}, "lowest_empty_state_shares": {"O": 0.4, "Si": 0.0, "Hf": 0.6, "Sr": 0.0, "B": 0.0}, "threshold_shift_V": -0.001, "largest_force_left_eV_per_angstrom": 0.387, "dopants": {"B": {"effective_coordination_number": 2.87, "oxygen_bond_angstrom": 1.369, "share_of_its_oxygens_on_Si": 0.5, "share_of_its_oxygens_on_Hf": 0.17}, "Sr": {"effective_coordination_number": 5.58, "oxygen_bond_angstrom": 2.543, "share_of_its_oxygens_on_Si": 0.59, "share_of_its_oxygens_on_Hf": 0.44}}, "Si_O_Si_bridges": 43, "oxygens_on_one_Si": 11, "O_O_bonds": 0}, "HSE06_on_that_structure": {"vacuum_step_hafnia_less_silica_eV": -1.777, "slab_gap_eV": 5.341}, "structure_from_the_learned_potentials": {"cell_angstrom": [10.5, 10.5, 29.0], "elements": "O O Si O Si O Si O O O O Si O Si O O Si O O O O O O Si O O O O Si O O O Si Si Si O O Si O O Si O Si O O Si Si O O Si O Si Si O Si Si O O O O O O O O O O O Si O O Si Si O O Hf Hf O O O Hf Hf O O O O Hf Hf O Hf O Hf Hf O O O O O O O Hf Hf O O O O O O O O O Hf Hf O O O Hf Hf O O Hf O Hf O O O O Hf O Hf Hf O Hf Hf O O O O O Hf O Hf O O O Sr O B O Sr O O O O O Sr O O Sr B Sr Sr", "tags": "00001100111011010101000000110000100001011011001110101111010001100100101011122122111212212221211121221111211112211212122221222111222112221212122111111111111111111", "positions_angstrom": [[2.664, 7.051, 7.603], [5.564, 3.476, 8.074], [6.219, 0.589, 7.104], [2.446, 10.055, 9.014], [5.372, 3.974, 11.872], [7.199, 10.449, 10.684], [6.163, 3.412, 6.574], [1.375, 8.033, 5.57], [8.778, 9.094, 12.122], [6.624, 6.718, 10.117], [6.626, 10.13, 13.519], [8.824, 4.387, 7.392], [5.235, 5.583, 11.914], [6.686, 5.025, 15.688], [7.292, 1.156, 8.216], [0.135, 7.498, 12.666], [5.41, 6.345, 6.08], [4.005, 7.056, 9.98], [6.736, 7.254, 5.771], [9.576, 0.028, 9.352], [0.376, 8.959, 7.821], [8.032, 5.595, 8.072], [9.531, 3.603, 8.632], [0.558, 3.048, 8.654], [3.46, 4.846, 8.652], [6.916, 9.828, 6.37], [6.946, 3.477, 12.106], [8.339, 2.197, 10.276], [0.179, 8.973, 6.223], [4.008, 6.889, 5.386], [3.392, 2.081, 8.674], [5.607, 4.732, 5.756], [0.816, 2.408, 11.592], [7.649, 8.38, 6.562], [3.836, 6.4, 8.53], [9.908, 4.815, 6.251], [5.872, 1.86, 6.107], [1.108, 7.626, 14.041], [5.21, 6.528, 7.679], [0.604, 8.823, 10.506], [8.308, 2.587, 11.824], [7.77, 8.082, 8.172], [5.293, 6.972, 11.024], [9.146, 7.128, 10.277], [9.162, 8.438, 5.924], [3.307, 0.58, 8.052], [7.923, 6.835, 9.185], [0.907, 0.846, 11.463], [9.849, 3.149, 12.164], [0.934, 4.253, 6.146], [4.334, 3.418, 13.053], [4.21, 3.451, 8.938], [8.12, 0.761, 9.567], [8.013, 4.99, 14.772], [0.586, 9.805, 9.188], [7.676, 10.277, 12.256], [0.987, 2.714, 5.524], [4.737, 3.395, 10.493], [1.383, 4.032, 7.675], [1.86, 5.415, 5.512], [4.829, 0.07, 7.8], [1.096, 3.114, 10.142], [8.297, 1.227, 12.706], [2.594, 0.757, 6.597], [7.766, 3.491, 6.592], [0.742, 6.273, 14.887], [0.278, 0.039, 5.717], [2.464, 6.873, 5.983], [5.15, 8.253, 11.93], [0.528, 1.597, 7.906], [9.866, 8.127, 11.382], [1.073, 1.298, 6.376], [10.111, 8.083, 17.769], [4.891, 3.188, 19.945], [9.084, 5.03, 19.482], [2.508, 8.544, 23.193], [1.038, 8.547, 21.8], [2.413, 5.218, 17.702], [9.009, 8.555, 21.592], [2.51, 1.542, 23.192], [9.059, 8.464, 19.411], [1.571, 3.354, 15.79], [5.172, 5.046, 18.218], [1.363, 10.295, 23.614], [9.754, 10.337, 19.813], [2.509, 5.04, 23.19], [10.426, 3.293, 22.077], [2.022, 1.169, 17.6], [7.763, 5.045, 23.177], [3.807, 6.792, 23.563], [5.172, 6.794, 22.087], [1.131, 3.15, 17.663], [3.806, 10.293, 23.568], [7.216, 1.235, 18.593], [2.415, 10.164, 19.743], [3.486, 10.012, 15.579], [9.009, 1.544, 21.595], [6.262, 3.503, 16.254], [1.041, 5.042, 21.794], [5.17, 10.294, 22.09], [3.584, 4.976, 19.452], [7.81, 6.656, 19.585], [4.974, 10.27, 19.819], [2.442, 3.199, 19.306], [3.755, 8.548, 21.607], [7.269, 8.531, 15.12], [10.321, 6.783, 19.959], [2.447, 6.761, 19.76], [4.915, 8.452, 17.878], [6.285, 8.545, 21.794], [5.173, 3.293, 22.087], [1.093, 6.709, 18.269], [10.211, 3.323, 19.994], [6.287, 1.542, 21.8], [4.743, 1.512, 17.781], [10.428, 6.794, 22.076], [3.517, 8.543, 19.481], [9.06, 6.797, 23.545], [6.616, 10.292, 23.612], [7.762, 8.545, 23.179], [9.013, 5.046, 21.592], [6.217, 6.92, 18.4], [1.362, 3.294, 23.614], [9.058, 10.297, 23.556], [3.759, 1.541, 21.607], [2.639, 7.676, 13.585], [3.366, 1.355, 19.39], [7.75, 3.606, 19.174], [7.764, 1.543, 23.183], [10.424, 10.297, 22.08], [3.807, 3.29, 23.563], [5.991, 10.26, 17.948], [9.041, 1.711, 19.336], [6.287, 5.045, 21.793], [6.618, 3.298, 23.608], [1.365, 6.791, 23.608], [4.941, 6.851, 19.998], [9.057, 3.296, 23.548], [1.878, 9.882, 16.512], [3.759, 5.04, 21.607], [6.06, 3.102, 18.254], [1.041, 1.545, 21.798], [6.618, 6.796, 23.607], [7.395, 8.849, 18.364], [4.93, 7.985, 14.312], [10.306, 5.074, 17.859], [3.24, 2.5, 12.776], [6.438, 0.105, 15.897], [9.029, 7.207, 15.762], [7.236, 5.971, 16.958], [2.279, 8.324, 17.677], [1.979, 3.09, 12.573], [5.344, 5.734, 15.119], [3.492, 1.214, 12.91], [10.139, 4.03, 14.53], [0.741, 8.917, 15.019], [9.924, 2.114, 17.641], [4.703, 1.583, 15.113], [6.896, 9.775, 14.898], [2.816, 9.652, 11.765], [2.994, 5.197, 15.254]]}, "structure_after_r2SCAN": {"cell_angstrom": [10.5, 10.5, 29.0], "elements": "O O Si O Si O Si O O O O Si O Si O O Si O O O O O O Si O O O O Si O O O Si Si Si O O Si O O Si O Si O O Si Si O O Si O Si Si O Si Si O O O O O O O O O O O Si O O Si Si O O Hf Hf O O O Hf Hf O O O O Hf Hf O Hf O Hf Hf O O O O O O O Hf Hf O O O O O O O O O Hf Hf O O O Hf Hf O O Hf O Hf O O O O Hf O Hf Hf O Hf Hf O O O O O Hf O Hf O O O Sr O B O Sr O O O O O Sr O O Sr B Sr Sr", "tags": "00001100111011010101000000110000100001011011001110101111010001100100101011122122111212212221211121221111211112211212122221222111222112221212122111111111111111111", "positions_angstrom": [[2.664, 7.051, 7.603], [5.564, 3.476, 8.074], [6.219, 0.589, 7.104], [2.446, 10.055, 9.014], [5.436, 3.634, 11.809], [7.256, 10.284, 10.6], [6.163, 3.412, 6.574], [1.375, 8.033, 5.57], [9.105, 8.987, 11.997], [6.654, 6.558, 10.122], [6.824, 9.612, 13.224], [8.824, 4.387, 7.392], [5.245, 5.252, 11.912], [6.944, 3.779, 15.067], [7.292, 1.156, 8.216], [0.205, 6.971, 12.435], [5.41, 6.345, 6.08], [4.058, 6.976, 10.022], [6.736, 7.254, 5.771], [9.482, -0.207, 9.216], [0.376, 8.959, 7.821], [8.032, 5.595, 8.072], [9.531, 3.603, 8.632], [0.558, 3.048, 8.654], [3.46, 4.846, 8.652], [6.916, 9.828, 6.37], [6.993, 3.197, 11.858], [8.551, 1.987, 10.292], [0.179, 8.973, 6.223], [4.008, 6.889, 5.386], [3.392, 2.081, 8.674], [5.607, 4.732, 5.756], [0.891, 2.093, 11.307], [7.649, 8.38, 6.562], [3.836, 6.4, 8.53], [9.908, 4.815, 6.251], [5.872, 1.86, 6.107], [1.287, 6.719, 13.704], [5.21, 6.528, 7.679], [0.728, 8.606, 10.417], [8.431, 2.39, 11.845], [7.77, 8.082, 8.172], [5.355, 6.675, 11.068], [9.174, 6.98, 10.184], [9.162, 8.438, 5.924], [3.307, 0.58, 8.052], [7.923, 6.807, 9.152], [0.831, 0.628, 10.685], [10.068, 2.705, 12.155], [0.934, 4.253, 6.146], [4.475, 2.721, 12.84], [4.21, 3.451, 8.938], [8.158, 0.638, 9.492], [8.206, 3.76, 14.056], [0.622, 9.868, 9.285], [7.883, 10.039, 12.08], [0.987, 2.714, 5.524], [4.719, 3.251, 10.437], [1.383, 4.032, 7.675], [1.86, 5.415, 5.512], [4.829, 0.07, 7.8], [1.146, 3.153, 10.12], [8.308, 1.006, 12.714], [2.594, 0.757, 6.597], [7.766, 3.491, 6.592], [0.877, 5.331, 14.491], [0.278, 0.039, 5.717], [2.464, 6.873, 5.983], [5.213, 7.847, 12.101], [0.528, 1.597, 7.906], [10.03, 7.865, 11.248], [1.073, 1.298, 6.376], [10.551, 6.843, 17.144], [5.326, 1.884, 19.328], [9.49, 3.722, 18.844], [2.909, 7.212, 22.537], [1.438, 7.216, 21.144], [2.786, 3.846, 17.112], [9.409, 7.224, 20.936], [2.91, 0.211, 22.536], [9.48, 7.154, 18.763], [1.919, 2.117, 15.26], [5.62, 3.727, 17.619], [1.763, 8.964, 22.958], [10.184, 9.033, 19.136], [2.91, 3.709, 22.534], [10.826, 1.962, 21.421], [2.374, 0.08, 17.142], [8.163, 3.714, 22.521], [4.208, 5.461, 22.907], [5.572, 5.463, 21.431], [1.574, 1.95, 17.153], [4.206, 8.962, 22.912], [7.645, -0.077, 18.001], [2.795, 8.76, 18.696], [3.673, 8.931, 15.226], [9.409, 0.213, 20.939], [6.704, 2.23, 15.668], [1.441, 3.711, 21.138], [5.57, 8.963, 21.434], [4.003, 3.677, 18.825], [8.228, 5.337, 18.946], [5.32, 8.927, 19.243], [2.874, 1.94, 18.823], [4.155, 7.217, 20.951], [7.406, 7.46, 14.184], [10.732, 5.458, 19.292], [2.821, 5.433, 19.108], [5.349, 7.11, 17.226], [6.685, 7.214, 21.138], [5.574, 1.962, 21.431], [1.475, 5.388, 17.571], [10.664, 2.013, 19.311], [6.687, 0.211, 21.144], [5.132, 0.237, 17.25], [10.828, 5.463, 21.42], [3.932, 7.137, 18.787], [9.46, 5.466, 22.889], [7.017, 8.961, 22.956], [8.162, 7.214, 22.523], [9.413, 3.715, 20.936], [6.642, 5.589, 17.782], [1.762, 1.963, 22.958], [9.458, 8.966, 22.9], [4.159, 0.21, 20.95], [2.793, 6.643, 13.198], [3.759, 0.086, 18.773], [8.182, 2.287, 18.555], [8.164, 0.212, 22.527], [10.824, 8.966, 21.424], [4.207, 1.958, 22.907], [6.395, 8.955, 17.455], [9.48, 0.413, 18.646], [6.687, 3.714, 21.137], [7.018, 1.966, 22.952], [1.765, 5.46, 22.952], [5.34, 5.521, 19.354], [9.458, 1.964, 22.892], [2.163, 8.66, 16.289], [4.159, 3.709, 20.951], [6.484, 1.79, 17.654], [1.441, 0.214, 21.142], [7.019, 5.465, 22.951], [7.825, 7.525, 17.702], [4.95, 6.874, 14.339], [10.642, 3.769, 17.168], [3.427, 1.792, 12.439], [6.596, -1.228, 15.488], [9.174, 6.222, 15.058], [7.621, 4.735, 16.271], [2.777, 6.808, 16.907], [2.167, 2.369, 12.3], [5.544, 4.459, 14.659], [3.682, 0.506, 12.471], [10.075, 2.522, 14.727], [1.009, 7.987, 14.741], [10.272, 0.924, 16.922], [4.953, 0.438, 14.613], [7.051, 8.73, 14.299], [3.064, 8.869, 11.494], [3.047, 4.059, 14.493]]}, "run_times": ["melt and quench of 2 cells with the learned potential PET-MAD, 64 runs (161 atoms): 2,542 to 6,473 s each on 4 vCPUs (AMD EPYC, Intel Xeon).", "r²SCAN relaxation, 127 runs (161 atoms): 115 to 875 s each on 16 vCPUs (AMD EPYC, Intel Xeon).", "HSE06 single point, 4 runs (161 atoms): 391 to 465 s each on 16 vCPUs (AMD EPYC)."]}